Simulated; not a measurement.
{"formula": "MgGa2GeN4", "space_group": "I-42m", "property": "point defect", "of": {"defect": "Al on Mg's site"}, "method": {"name": "HSE06 supercell at one k-point, with the atoms held where r²SCAN left them after a search in PBEsol, and corrected for its size", "program": "VASP 6.6.1, with our DFT code for the band gap and the permittivities, and pydefect 0.10.1 for the correction", "known_error": "Twenty donors' levels were 0.13 eV from measured ones on average, but the eight deeper than 0.1 eV were 0.3 off and the worst 1.2."}, "notes": ["Charges from +1 to −1 were calculated, in a supercell of 80 atoms whose images lie 9.9 Å apart. There, at one mean-value k-point, away from Γ, VASP relaxed nine defect structures with PBEsol, and then, with r²SCAN, the best at each charge that the defect held. A relaxation stops, often at its first step in the second functional, once it is predicted to gain under 4 meV more in the first or 8 meV in the second, and that gain is counted. One that runs out of steps may have up to 50 meV left. The size correction (after Kumagai and Oba) uses a static permittivity of 9.1 to 9.7 by axis.", "Only the nearest neighbours are listed, so longer bonds may be left out.", "The remaining notes are on the crystal's structure and ground state.", "The gap in r²SCAN is typically 20 to 30% too narrow, by our tests."], "caution": "Some of these results are doubtful; see the notes after them.", "structure": {"cell": {"a": 4.574, "c": 8.815}, "sites": [["Mg", "2a", 0, 0, 0], ["Ga", "4d", 0, 0.5, 0.25], ["Ge", "2b", 0, 0, 0.5], ["N", "8i", 0.2319, 0.2319, 0.3742]], "relaxed_in": "r²SCAN", "starting_structure": "a calculated one from the Alexandria database"}, "values": {"host_band_gap_eV": 3.43, "stable_charges": [1, 0], "transition_levels": [{"charges": "+1/0", "above_valence_band_eV": 3.39, "below_conduction_band_eV": 0.03, "kind": "shallow donor"}]}, "ground_state": {"method": "r²SCAN", "program": "our DFT code", "energy_above_hull_meV_per_atom": 24, "magnetic_order": "none"}, "notes_on_the_results": {"notes": ["VASP then ran HSE06 on two of the defect's structures and on the perfect cell, with the atoms held. Those are the states that were stable in r²SCAN or might become so, and the hybrid hasn't tested any other charge. The valence-band top is the perfect cell's highest level, moved by r²SCAN's step from its k-point to the true top, and the gap of 3.4 eV is HSE06's by our DFT code.", "As the Fermi level rises through the gap, the defect's charge goes from +1 to 0. (+1/0) is shallow: no deeper state of its electron was found, and a hydrogen-like model with a calculated band mass of 0.21 free-electron masses binds it by roughly 0.034 eV. No negative state was found to be stable in the gap.", "Counting from the valence-band top, the study from r²SCAN's energies, in the same gap, has (+1/0) shallow, about 0.034 eV from the conduction-band bottom by a hydrogen-like model.", "At a charge of +1, it has 4 N at 1.92 Å, where Mg had 4 N at 2.06 Å.", "In HSE06 some of the charge is in a band at a charge of 0, so that state is left out.", "At a charge of −1 the extra electrons spread widely from each of the search's usual starting structures that settled in PBEsol, whose conduction band lies too low. So three distorted starting structures were relaxed again at a k-point where that band lies 1.00 eV higher. None gave a settled structure with those electrons localised in the gap. A DX centre isn't ruled out.", "These further numbers aren't settled. A state at a charge of 0 isn't counted, since some of the charge is in a band. If it is counted, then by HSE06's own states, at +1 and 0, (+1/0) lies 0.49 eV inside the conduction band. The energy of so spread an electron depends on the cell. At its one k-point, the perfect crystal's lowest empty level lies 0.91 eV above the conduction-band bottom, and the electron gains up to 0.14 eV by exchange with itself.", "A shallow level's depth isn't the hybrid's own, since the model takes its mass and permittivity from the study in r²SCAN. HSE06 often makes so wide a gap too narrow, by a few tenths of an eV or, in the widest, by over 2 eV, so levels may lie further from one edge or both than is given, and one just inside the true gap may be missed."]}, "run_times": {"this_property": ["Our DFT code, r²SCAN single point (8 atoms, 5×5×5 k-mesh): 6 s on 4 vCPUs (AMD EPYC).", "Our DFT code, HSE06 single point with band energies (8 atoms, 5×5×5 k-mesh, bands at 1 k-point): 22 s on 16 vCPUs (AMD EPYC).", "Our DFT code, r²SCAN single point with band energies (8 atoms, 245 k-points, bands at 4 k-points): 7 s on 4 vCPUs (AMD EPYC).", "Our DFT code, r²SCAN DFPT Γ-point phonons, permittivity and Born charges with their ground state (8 atoms, 147 k-points, further k-points of its own for the field's response): 18 s on 16 vCPUs (AMD EPYC).", "pydefect, finite-size charge corrections, 9 runs: 2 to 3 s each on 4 vCPUs (AMD EPYC), summing to 23 s.", "Its runs, timed or not, include those on the perfect crystal, and the semilocal search for the defect's structures."]}}